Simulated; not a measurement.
{"formula": "MnPd5Zn4", "space_group": "P4/mmm", "property": "Bader charges", "method": {"name": "r²SCAN, with Bader's analysis of the density", "program": "our DFT code", "known_error": "In our tests on over 100 crystals, our DFT code's and VASP's mean charges of an element differed by 0.01 e in the median, and by about 0.3 e at most, in perchlorates, where our DFT code's match a calculation with all the electrons."}, "notes": ["Sites are numbered by element in the order of the structure's list, and are given only where an element's atoms differ by 0.05 e or more.", "A Bader charge is not an oxidation state: in a salt it's usually smaller, and in an alloy it also counts how the atoms share the space.", "Our own script averages the atoms' charges, and gives any maximum of the density on a bond between two like atoms of a non-metal or metalloid to those atoms.", "Electrons between the atoms, as in an electride, count as an atom's unless the density has a maximum there.", "The remaining notes are on the crystal's structure and ground state.", "r²SCAN can give a metal moments that are too large, or that the real one lacks, and can choose the wrong order."], "caution": "The crystal's structure or ground state is in some doubt; see the notes after the results.", "structure": {"cell": {"a": 2.877, "c": 17.036}, "sites": [["Mn", "1a", 0, 0, 0], ["Pd", "1d", 0.5, 0.5, 0.5], ["Pd", "2h", 0.5, 0.5, 0.106], ["Pd", "2h", 0.5, 0.5, 0.3026], ["Zn", "2g", 0, 0, 0.204], ["Zn", "2g", 0, 0, 0.4013]], "relaxed_in": "r²SCAN", "starting_structure": "a calculated one from the Alexandria database"}, "values": {"mean_charges_e": {"Mn": 0.8, "Pd": -0.53, "Zn": 0.46}, "charges_of_unlike_sites_e": {"Pd1": -0.47, "Pd2": -0.63, "Pd3": -0.47}, "mean_basin_volumes_Å3": {"Mn": 11.5, "Pd": 16.9, "Zn": 11.2}}, "ground_state": {"method": "r²SCAN", "program": "our DFT code", "energy_above_hull_meV_per_atom": 2, "magnetic_order": "antiferromagnetic"}, "notes_on_the_results": {"notes": ["The remaining notes are on the crystal's structure and ground state.", "The crystal's relaxation moved far from the starting structure."]}, "run_times": {"this_property": ["Our DFT code, r²SCAN single point with Bader charges (20 atoms, 288 k-points, spin-polarised): 36 s on 16 vCPUs (Intel Xeon)."]}}